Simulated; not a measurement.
{"formula": "LaMgTe2", "space_group": "Amm2", "property": "electric field gradients and quadrupole couplings", "method": {"name": "r²SCAN+rVV10", "program": "dft", "known_error": "These runs use the DFT code's usual PAW data, as the ground state did."}, "notes": ["The gradients are for atoms at rest. Vzz is the tensor's principal value of largest size. A coupling is the size of eQVzz/h, for the isotope's tabulated quadrupole moment Q (Stone, IAEA, INDC(NDS)-0833, 2021). A site's number counts its element's sites in the structure's order.", "Spin–orbit coupling is left out, which can move the gradients at and beside Te. In our tests it moved some heavy elements' by next to nothing, and Bi's in Bi₂Se₃ by over half.", "The gradients are those of the magnetic state, whose order, uneven filling of the orbitals or slight distortion can give a site a gradient or an asymmetry that the structure's symmetry forbids. Where it makes a site's atoms differ, the largest is given. An NQR line leaves out the hyperfine field of that order, which would split it."], "caution": "Some of these results are doubtful; see the notes after them.", "structure": {"cell": {"a": 4.493, "b": 4.273, "c": 12.684}, "sites": [["La", "2a", 0, 0, 0], ["Mg", "2b", 0.5, 0, 0.2183], ["Te", "2a", 0, 0, 0.703], ["Te", "2b", 0.5, 0, 0.4361]], "relaxed_in": "r²SCAN+rVV10", "starting_structure": "a calculated one from the Alexandria database"}, "values": {"sites": {"La": {"Vzz_1e21_V_per_m2": 9.47, "asymmetry": 0.15, "Vzz_axis": "along c", "isotope": "139La", "quadrupole_coupling_size_MHz": 47.2, "highest_NQR_line_MHz": 10.1}, "Mg": {"Vzz_1e21_V_per_m2": -1.49, "asymmetry": 0.25, "isotope": "25Mg", "quadrupole_coupling_size_MHz": 7.19, "highest_NQR_line_MHz": 2.13}, "Te1": {"Vzz_1e21_V_per_m2": -10.5, "asymmetry": 0.42}, "Te2": {"Vzz_1e21_V_per_m2": -1.31, "asymmetry": 0.35}}}, "ground_state": {"method": "r²SCAN+rVV10", "program": "dft", "energy_above_hull_meV_per_atom": 52, "magnetic_order": "antiferromagnetic"}, "notes_on_the_results": {"notes": ["At Mg, Te1 and Te2, a coarser mesh of k-points may change the gradient by up to a quarter, or by 0.04 × 10²¹ V/m² where it is small.", "The remaining notes are on the crystal's structure and ground state.", "Only some starts reach its moments, and DFT often gives such a metal moments that the real one lacks, so this one's may not be real.", "The ground state's bands, in r²SCAN+rVV10, touch or overlap only slightly, and that functional can close a real gap."]}, "run_times": {"this_property": ["r²SCAN+rVV10 single point with electric field gradients (8 atoms, 1,638 k-points, spin-polarised): 4.7 min on 16 vCPUs (Intel Xeon).", "r²SCAN+rVV10 single point with electric field gradients on a coarser k-mesh as a check (8 atoms, 756 k-points, spin-polarised): 2.5 min on 16 vCPUs (Intel Xeon).", "Together these used 1.9 vCPU-hours."]}}